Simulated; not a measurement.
{"formula": "Sr2PuCl8", "space_group": "C2/m", "property": "orbital make-up of the electronic states", "method": {"name": "r²SCAN+U (U = 1 eV on Pu), with Löwdin's projections of the states", "program": "dft", "known_error": "We haven't tested it with a U on an f shell, and without a U another choice of orbitals often changes a share by 10 to 60% of itself, and typically moves a centre by 0.1 eV, or by 0.3 for an early metal's d and 0.7 for a metal's p."}, "notes": ["The DFT code projects the states on free atoms' orbitals, made orthogonal by Löwdin's method, and our own script averages over energy, so counts and shares are approximate.", "A shell's centre is the mean energy of the middle 80% of its filled states, over all its element's atoms, and its marks are the means around their 10% and 90% points. Its count includes its share of the bonds, so a formally empty shell has one too.", "Energies are from the valence-band top, and states are counted down to −12 eV, or −17 for Pu 6d and Cl 3p. A shell may have gaps between its marks, so its centre is a mean and needn't be a level. Weight in a distant band can pull a mark far out, and the centre too.", "The U lowers the filled states of the shell that it acts on and raises the empty ones, so these figures depend on its size.", "In reality the 5f states of Pu are much changed by spin–orbit coupling and by correlation, which are left out, so their figures are only a rough guide.", "The shares of the highest filled and the lowest empty state are means over any states that are degenerate with them. Those within 0.3 eV can differ, since a flatter band nearby can outweigh that state.", "The rest of the states lies in shells that aren't named, such as most elements' outer s, or in no orbital, as between the atoms. Most metals' empty p shells aren't projected on, so their neighbours' counts and shares take in part of that weight.", "The empty d shell of Sr is projected on for the shares, and not for the counts.", "The d shells of Sr and Pu are wide enough to take in part of the neighbours' states, so their weight in the filled states can be too high.", "The remaining notes are on the crystal's structure and ground state.", "r²SCAN+U can choose the wrong magnetic order, or give one to a crystal that really has none."], "caution": "The crystal's structure or ground state is in some doubt; see the notes after the results.", "structure": {"cell": {"a": 12.428, "b": 9.423, "c": 5.917, "beta": 109.17}, "sites": [["Sr", "4i", 0.3464, 0, 0.6323], ["Pu", "2a", 0, 0, 0], ["Cl", "4i", 0.128, 0, 0.7406], ["Cl", "4i", 0.4097, 0, 0.1893], ["Cl", "8j", 0.1469, 0.1874, 0.257]], "relaxed_in": "r²SCAN+U (U = 1 eV on Pu)", "starting_structure": "a calculated one from the Alexandria database"}, "values": {"filled_shells": {"Pu 6d": {"electrons_per_atom": 2.2, "centre_eV": null, "lower_mark_eV": null, "upper_mark_eV": -1.6}, "Pu 5f": {"electrons_per_atom": 4.8, "centre_eV": -1.8, "lower_mark_eV": -2.5, "upper_mark_eV": -0.6}, "Cl 3p": {"electrons_per_atom": 5.5, "centre_eV": -1.37, "lower_mark_eV": -2.8, "upper_mark_eV": -0.3}}, "shares_within_0.3_eV_of_the_valence_band_top_percent": {"Cl 3p": 94, "Pu 5f": 3, "Sr 4d": 2, "the rest": 1}, "shares_within_0.3_eV_of_the_conduction_band_bottom_percent": {"Pu 5f": 89, "Cl 3p": 9, "the rest": 2}, "shares_of_the_highest_filled_state_percent": {"Cl 3p": 82, "Pu 5f": 16, "Sr 4d": 1, "the rest": 1}, "shares_of_the_lowest_empty_state_percent": {"Pu 5f": 95, "Cl 3p": 4, "the rest": 1}, "other_spins_edge_below_the_valence_band_top_eV": 0.09, "other_spins_edge_above_the_conduction_band_bottom_eV": 1.04, "top_and_bottom_have_opposite_spins": false}, "ground_state": {"method": "r²SCAN+U", "program": "dft", "energy_above_hull_meV_per_atom": 32, "magnetic_order": "ferromagnetic", "kind_of_order_is_decided_in_this_method": false}, "notes_on_the_results": {"notes": ["Part of Pu 6d lies far down, among the s bands, which pull its lower mark down to −13.9 eV, and can pull its centre too, which comes out at −5.12 eV, so neither is given as a value.", "The remaining notes are on the crystal's structure and ground state.", "The ground state's moments on plutonium are the spins alone, without the orbital moments that spin–orbit coupling brings. The real moments on plutonium, and their order, may be quite different, or they may vanish.", "The magnetic order is undecided, since the lowest states are too close to rank with confidence.", "The gap depends on the order: in r²SCAN+U and on the same k-points, another state, with opposed spins and no net moment, has a gap that is 0.08 eV wider.", "The electrons with a U may settle in several states, and this is the lowest that a search found in this cell."]}, "run_times": {"this_property": ["r²SCAN+U single point with density of states, 2 runs (11 atoms, 80 k-points, 640-point k-mesh for the density of states, spin-polarised): 1.7 to 2.5 min each on 16 vCPUs (Intel Xeon).", "Of these, the runs added for the analysis of the shells (methods run: r²SCAN+U) used 40 vCPU-minutes.", "Of these, the runs added for the analysis of the band edges (methods run: r²SCAN+U) used 27 vCPU-minutes.", "A calculation may also rest on runs that weren't added for it."]}}